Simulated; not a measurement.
{"formula": "Ca2BiGaO6", "space_group": "P2_1/c", "property": "point defect", "of": {"defect": "La on Ca's site"}, "method": {"name": "r²SCAN supercell at one k-point, searched from several starting structures in PBEsol, relaxed in VASP, given its energies by single points in our DFT code, corrected for its size, and set against HSE06's band edges", "program": "VASP 6.6.1 for the supercells' structures, with our DFT code for their energies, our DFT code for the band edges and the permittivity, and pydefect 0.10.1 for the correction", "known_error": "Twenty donors' levels were 0.15 eV from measured ones on average, but the seven deeper than 0.1 eV were 0.4 off and the worst 1.4; formation energies were 0.5 eV off for Schottky and Frenkel pairs, nearly all in halides, and a like calculation of neutral oxygen vacancies was 0.8 eV off. All those tests but the oxygen vacancies' had VASP's energies for the supercells, and not our DFT code's. The cells weren't relaxed again in our DFT code, which would usually change the energies only slightly."}, "notes": ["Charges from +1 to −1 were calculated, in a supercell of 80 atoms whose images lie 11.0 Å apart. There, at one mean-value k-point, away from Γ, VASP relaxed ten defect structures with PBEsol, and then, with r²SCAN, the best at each charge that the defect held. A relaxation stops, often at its first step in the second functional, once it is predicted to gain under 4 meV more in the first or 8 meV in the second, and that gain is counted. One that runs out of steps may have up to 50 meV left. The size correction (after Kumagai and Oba) uses a static permittivity of 17 to 24 by axis.", "Only the nearest neighbours are listed, so longer bonds may be left out. In such a compound of Bi, HSE06's gap may be too wide as well as too narrow, and the levels' depths err with it. The edges' error also passes into the formation energies of charged states, and of those with a shallow or localised carrier.", "The remaining notes are on the crystal's structure and ground state.", "The gap in r²SCAN is typically 20 to 30% too narrow, by our tests."], "caution": "Some of these results are doubtful; see the notes after them.", "structure": {"cell": {"a": 5.487, "b": 5.65, "c": 9.539, "beta": 124.71}, "sites": [["Ca", "4e", 0.2663, 0.0554, 0.7512], ["Bi", "2a", 0, 0, 0], ["Ga", "2d", 0.5, 0, 0.5], ["O", "4e", 0.1553, 0.0369, 0.2575], ["O", "4e", 0.2585, 0.6955, 0.0529], ["O", "4e", 0.3626, 0.2083, 0.0536]], "relaxed_in": "r²SCAN", "starting_structure": "a calculated one from the Alexandria database"}, "values": {"host_band_gap_eV": 2.75, "stable_charges": [1, 0], "further_charges_may_be_stable": true, "transition_levels": [{"charges": "+1/0", "above_valence_band_eV": 2.72, "below_conduction_band_eV": 0.02, "kind": "shallow donor"}], "formation_energy_with_fermi_level_at_valence_band_top_eV": {"+1": -1.75, "0": 0.97}, "formation_energy_with_fermi_level_in_mid_gap_eV": -0.38, "growth_for_these_energies": {"chemical_potentials_from_elements_at_0_K_eV": {"La": -9.27, "Ca": -6.48}, "in_equilibrium_with": ["the phases into which the crystal would decompose, in its place", "solid Ca₄Bi₂O₉ (structure by analogy)", "solid Ca₂Bi₂O₇ (structure by analogy)", "solid CaGa₂O₄ from the Materials Project", "solid Bi₂Ga₄O₉ from the Materials Project", "solid CaLaGa₃O₇ (structure by analogy)"]}}, "ground_state": {"method": "r²SCAN", "program": "our DFT code", "energy_above_hull_meV_per_atom": 8, "magnetic_order": "none"}, "notes_on_the_results": {"notes": ["Aligned by the mean electrostatic potential, HSE06's valence-band top lies 0.78 eV below r²SCAN's, and its conduction-band bottom 0.08 eV above r²SCAN's, whose gap is 1.89 eV with the supercell's settings. These values leave out spin–orbit coupling, which widens the ground state's gap by 0.02 eV. Unless it is said below, a deep level stays put while those edges move, so its depth changes by that edge's shift.", "The formation energies and levels are from single points in our DFT code with r²SCAN, at the same k-point, on the structures that VASP relaxed: the perfect cell's and the defect's at a charge of +1. The elements' energies are our DFT code's too, as the chemical potentials are. The structures, the spins, the orbitals that decide which states count and the band masses are VASP's. So are r²SCAN's own gap and band edges above.", "The level (+1/0) is shallow: no deeper state of its electron was found by a search that began in PBEsol, and a hydrogen-like model with a calculated band mass of 0.62 free-electron masses binds it by roughly 0.023 eV.", "At a charge of +1, it has 8 O at 2.37 to 2.72 Å, where Ca had 8 O at 2.33 to 2.80 Å.", "By these energies the crystal can't form from O₂ at 1000 K and 1 bar (−1.10 eV for O), so, of the growths that its competing phases allow, the one that needs the least of that gas is taken, whether or not it is the best. These energies put the crystal 8 meV per atom above its competing phases of other formulas, which is within the functional's error, so it is taken as level with them, which narrows the chemical potentials' range or fixes them.", "Where La has a partly filled d or f shell, its levels are less sure, since r²SCAN misplaces such a shell. At a charge of −1 the extra electrons spread widely from each of the search's usual starting structures that settled in PBEsol, whose conduction band lies too low. So four distorted starting structures were relaxed again at a k-point where that band lies 0.27 eV higher. None gave a settled structure with those electrons localised in the gap. A DX centre isn't ruled out.", "With the Fermi level less than 1.75 eV above the valence-band top its energy is below zero, so it would form until it had pushed the Fermi level back."]}, "run_times": {"this_property": ["Our DFT code, r²SCAN single point (20 atoms, 36 k-points): 17 s on 4 vCPUs (Intel Xeon).", "Our DFT code, HSE06 single point with band energies (20 atoms, 40 k-points, bands at 3 k-points): 2.1 min on 16 vCPUs (Intel Xeon).", "Our DFT code, r²SCAN single point with band energies (20 atoms, 72 k-points, bands at 4 k-points): 31 s on 4 vCPUs (Intel Xeon).", "Our DFT code, r²SCAN DFPT Γ-point phonons, permittivity and Born charges with their ground state (20 atoms, 75 k-points, further k-points of its own for the field's response): 2.8 min on 16 vCPUs (Intel Xeon).", "pydefect, finite-size charge corrections, 9 runs: 2 to 3 s each on 4 vCPUs (AMD EPYC), summing to 19 s.", "Our DFT code, r²SCAN single point, 2 runs (80 atoms, 1 k-point): 26 s and 27 s (charged cell) on 4 vCPUs (Intel Xeon).", "Its runs, timed or not, include those on the perfect crystal, and any on an element, but not those behind its hull of competing phases."]}}